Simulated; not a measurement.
{"formula": "Ba2AlRuO6", "space_group": "Fm-3m", "property": "orbital make-up of the electronic states", "method": {"name": "r²SCAN, with Löwdin's projections of the states", "program": "our DFT code", "known_error": "In our tests on 61 crystals, our DFT code and VASP agreed within 0.05 eV on a centre and 1 point on a share nine times in ten, but another choice of orbitals often changes a share by 10 to 60% of itself, and typically moves a centre by 0.1 eV, or by 0.3 for an early metal's d and 0.7 for a metal's p."}, "notes": ["Our DFT code projects the states on free atoms' orbitals, made orthogonal by Löwdin's method, and our own script averages over energy, so counts and shares are approximate.", "A shell's centre is the mean energy of the middle 80% of its filled states, over all its element's atoms, and its marks are the means around their 10% and 90% points. Its count includes its share of the bonds, so a formally empty shell has one too.", "What a shell has below the lowest energy that is counted, as in the 2s bands of N, O and F, is left out, so its count can be short.", "Energies are from the valence-band top, and states are counted down to −12 eV, or −17 for Ba 5p. A shell may have gaps between its marks, so its centre is a mean and needn't be a level. Weight in a distant band can pull a mark far out, and the centre too.", "The shares of the highest filled and the lowest empty state are means over any states that are degenerate with them. Those within 0.3 eV can differ, since a flatter band nearby can outweigh that state.", "The rest of the states lies in shells that aren't named, such as most elements' outer s, or in no orbital, as between the atoms. Most metals' empty p shells aren't projected on, so their neighbours' counts and shares take in part of that weight.", "The empty d shell of Ba is projected on for the shares, and not for the counts.", "The d shell of Ba is wide enough to take in part of the neighbours' states, so its weight in the filled states can be too high.", "These states are calculated without spin–orbit coupling, which would split Ba 5p.", "The remaining notes are on the crystal's structure and ground state.", "r²SCAN can choose the wrong magnetic order, or give one to a crystal that really has none."], "caution": "The crystal's structure or ground state is in some doubt; see the notes after the results.", "structure": {"cell": {"a": 7.894}, "sites": [["Ba", "8c", 0.25, 0.25, 0.25], ["Al", "4a", 0, 0, 0], ["Ru", "4b", 0.5, 0.5, 0.5], ["O", "24e", 0.2485, 0, 0]], "relaxed_in": "r²SCAN", "starting_structure": "a calculated one from the Alexandria database"}, "values": {"filled_shells": {"Ba 5p": {"electrons_per_atom": 5.9, "centre_eV": -10.46, "lower_mark_eV": -10.9, "upper_mark_eV": -7.9}, "Al 3p": {"electrons_per_atom": 0.7, "centre_eV": -4.87, "lower_mark_eV": -8.1, "upper_mark_eV": -2.2}, "Ru 4d": {"electrons_per_atom": 5.7, "centre_eV": -4.21, "lower_mark_eV": -6.3, "upper_mark_eV": -0.5}, "O 2p": {"electrons_per_atom": 5.1, "centre_eV": -2.78, "lower_mark_eV": -5.9, "upper_mark_eV": -0.9}}, "shares_within_0.3_eV_of_the_valence_band_top_percent": {"O 2p": 62, "Ru 4d": 33, "Ba 5d": 3, "the rest": 3}, "shares_within_0.3_eV_of_the_conduction_band_bottom_percent": {"Ru 4d": 61, "O 2p": 31, "Ba 5d": 4, "the rest": 3}, "shares_of_the_highest_filled_state_percent": {"O 2p": 62, "Ru 4d": 34, "Ba 5d": 2, "the rest": 2}, "shares_of_the_lowest_empty_state_percent": {"Ru 4d": 65, "O 2p": 26, "Ba 5d": 5, "the rest": 4}}, "ground_state": {"method": "r²SCAN", "program": "our DFT code", "energy_above_hull_meV_per_atom": 28, "magnetic_order": "antiferromagnetic"}, "notes_on_the_results": {"notes": ["The highest energy at which Ba 5p holds most of the states is −10.05 eV, and the next band begins 2.55 eV above that.", "The remaining notes are on the crystal's structure and ground state.", "The crystal lies 28 meV per atom above another structure of this formula, one from our own calculations in space group P-3m1.", "Without a U, the gap in r²SCAN of a compound with moments on an open d shell can be several times too narrow.", "The ground state leaves out spin–orbit coupling, which is strong on Ru, and can change or remove the moments, and with them the order and any gap."]}, "run_times": {"this_property": ["Our DFT code, r²SCAN single point with density of states, 2 runs (20 atoms, 144 k-points, 700-point k-mesh for the density of states, spin-polarised): 44 to 46 s each on 16 vCPUs (AMD EPYC).", "Of these, the runs added for the analysis of the shells (methods run: r²SCAN) used 12 vCPU-minutes.", "Of these, the runs added for the analysis of the band edges (methods run: r²SCAN) used 12 vCPU-minutes.", "A calculation may also rest on runs that weren't added for it."]}}